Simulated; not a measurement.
{"material": "amorphous P₁O₂.₁₄N₀.₂₄ on monolayer WS₂", "family": "amorphous insulators on monolayer channels", "design": {"channel": "WS2", "host": "P", "guest": null, "share": 0.1, "nitrogen": 0.1}, "what": "one periodic stack of amorphous P₁O₂.₁₄N₀.₂₄ and monolayer WS₂, with two interfaces", "formula": "W12H8N9O83P37S24", "method": "A stack is periodic, with one perfect trigonal prismatic sheet of 12 formula units between the two faces of a film of the insulator. The film was melted and quenched alone by the learned potential PET-MAD, with every mass set to 25 u, and four hydrogens on each face, which extra anions balance (two H₂O in an oxide). Restraints kept it within 21 Å, the anions apart, and each hydrogen on an anion near its face. That potential, with D3's dispersion, laid the sheet on the film and set the stack's height. Then r²SCAN+rVV10 relaxed its atoms for up to about eight steps at Γ, and r²SCAN at one other k-point lined up the sheet and the film's middle by the potentials at their atoms. The insulator's edges are medians over 4 cells of the glass alone, which PET-MAD quenched and r²SCAN relaxed. They are from PBE0 with 1/ε∞ of exact exchange, in one snapshot of PET-MAD's zero-point and 300 K vibrations. The sheet is cut from the 2H crystal, as r²SCAN+rVV10 relaxes that. Its edges are the free sheet's in HSE06, each moved as spin–orbit coupling moves r²SCAN's. The code is our DFT code, but for the crystal, the spin–orbit shifts and the glass's ε∞, which are VASP's.", "check_against_measurements": {"summary": "This method failed its check, against 20 barriers for holes by photoemission on MoS₂ and WS₂ of one or more layers. A change of insulator was 1.31 eV off (root mean square), where 0.5 was allowed and predicting no change gives 1.28. The values were 1.0 eV off, and the worst, one each of TiO₂ and ZnO, 2.5 eV. Three changes of channel on silica were 0.95 eV off, against 0.57. Six conduction edges by internal photoemission were from 0.4 eV too low to 1.4 eV too high. These figures are from before hydrogen was tethered to the anions in the melt. The channel's gap, which the barrier for electrons subtracts, is unchecked, as are the density, the permittivity and the bonds.", "properties": {}}, "caveats": ["The barriers rest on the dipoles of the film's faces, which the potential and the assumed amount of hydrogen set, and the standard errors leave that out. The potential feels no long-range field, and nothing keeps a film unpolarised. So a stack's barriers are for the film's middle, between faces whose own can differ by 2 eV. An insulator that is grown on a sheet may meet it quite differently, and its screening of the sheet's gap isn't included.", "A stack has a gap if r²SCAN gives it over 0.3 eV at its one k-point. The others are averaged in, and the mean is unsound if they are the majority.", "By our own rule, a cell is partly crystallised if its cations' strongest Bragg peak is over half a perfect crystal's. Glassy ones have 0.15 to 0.4 of it, and some lie between.", "The hybrid's gaps of these glasses can miss those of real films by about 2 eV either way. Silica's is 9.9 eV against a measured 8.9 (Afanas'ev and Stesmans, 2000).", "The quick quench leaves defects in some films, such as molecules of water, or silicon with under four anions."], "this_stack": {"electron_barrier_ev": null, "hole_barrier_ev": null, "r2scan_gap_at_one_k_point_ev": 0.049}, "mean_of_all_stacks": {"electron_barrier_ev": null, "hole_barrier_ev": null, "percent_with_a_gap": 43.75}, "partly_crystallised": false, "strongest_bragg_peak_of_the_cations": 0.23, "closest_pair_across_without_hydrogen": {"atoms": "S–O", "angstrom": 2.93}, "hydrogens_on_no_anion": 0, "oxygens_with_two_or_more_hydrogens": 1, "quench_ps": 14.7, "structure_from_learned_potential": {"lattice_angstrom": [[10.97, 0.0, 0.0], [-5.485, 9.5, 0.0], [0.0, 0.0, 27.292]], "sites_fractional": [["W", 0.1646, 0.6659, 0.0604], ["S", 0.8322, 0.3328, 0.0026], ["S", 0.8305, 0.3319, 0.117], ["W", 0.3306, 0.9981, 0.0592], ["S", 0.9979, 0.6647, 0.0026], ["S", 0.9975, 0.6656, 0.1174], ["W", 0.1639, 0.165, 0.0599], ["S", 0.8297, 0.8321, 0.0025], ["S", 0.8304, 0.8319, 0.1174], ["W", 0.3309, 0.4994, 0.0603], ["S", 0.996, 0.1636, 0.0038], ["S", 0.9975, 0.1656, 0.1173], ["W", 0.497, 0.8318, 0.0602], ["S", 0.1647, 0.4999, 0.0033], ["S", 0.1641, 0.4993, 0.1176], ["W", 0.4973, 0.3322, 0.0596], ["S", 0.1632, 0.9986, 0.0023], ["S", 0.1631, 0.9975, 0.1161], ["W", 0.6635, 0.6653, 0.0602], ["S", 0.3299, 0.3329, 0.0029], ["S", 0.3306, 0.3319, 0.117], ["W", 0.8294, 0.9975, 0.0604], ["S", 0.4969, 0.6651, 0.0027], ["S", 0.497, 0.6657, 0.1177], ["W", 0.6645, 0.1656, 0.0593], ["S", 0.3307, 0.8312, 0.0024], ["S", 0.3306, 0.8331, 0.1173], ["W", 0.8306, 0.499, 0.06], ["S", 0.4973, 0.1655, 0.0019], ["S", 0.498, 0.1653, 0.116], ["W", 0.996, 0.8308, 0.0596], ["S", 0.6639, 0.4991, 0.0026], ["S", 0.6633, 0.4984, 0.1174], ["W", 0.9979, 0.3326, 0.0601], ["S", 0.664, 0.998, 0.0027], ["S", 0.6635, 0.9999, 0.1173], ["O", 0.4284, 0.4326, 0.6306], ["P", 0.2364, 0.628, 0.5672], ["O", 0.6886, 0.4846, 0.7115], ["P", 0.0403, 0.3859, 0.634], ["O", 0.8781, 0.9736, 0.8698], ["O", 0.5043, 0.1786, 0.4645], ["O", 0.6079, 0.7938, 0.3447], ["O", 0.5473, 0.8881, 0.4904], ["O", 0.7376, 0.3894, 0.8405], ["P", 0.9396, 0.1787, 0.3531], ["O", 0.8279, 0.1362, 0.8153], ["P", 0.8806, 0.5093, 0.8143], ["O", 0.4476, 0.0321, 0.6312], ["P", 0.6852, 0.296, 0.5701], ["O", 0.0943, 0.3204, 0.9148], ["P", 0.0296, 0.4278, 0.7447], ["O", 0.0453, 0.1379, 0.3568], ["O", 0.6106, 0.7261, 0.5863], ["N", 0.2323, 0.0956, 0.8115], ["O", 0.2288, 0.1995, 0.5923], ["O", 0.373, 0.057, 0.315], ["O", 0.2897, 0.5174, 0.5538], ["O", 0.7333, 0.8156, 0.5021], ["P", 0.8879, 0.3706, 0.4093], ["P", 0.5004, 0.2135, 0.3194], ["O", 0.9926, 0.0634, 0.7725], ["O", 0.5445, 0.9692, 0.3834], ["O", 0.9586, 0.2567, 0.7392], ["O", 0.5253, 0.7751, 0.7913], ["O", 0.7033, 0.2386, 0.623], ["O", 0.8445, 0.6716, 0.2628], ["P", 0.2057, 0.3271, 0.8789], ["O", 0.573, 0.4468, 0.7969], ["O", 0.4084, 0.7163, 0.8761], ["O", 0.5728, 0.7917, 0.7021], ["O", 0.1531, 0.5047, 0.7747], ["N", 0.9031, 0.4541, 0.363], ["O", 0.2674, 0.1259, 0.4293], ["P", 0.5922, 0.2971, 0.4251], ["P", 0.9691, 0.4448, 0.3108], ["O", 0.6192, 0.2033, 0.2921], ["O", 0.7832, 0.0497, 0.3442], ["O", 0.3893, 0.6366, 0.2963], ["O", 0.5517, 0.2894, 0.5624], ["P", 0.7156, 0.9226, 0.6849], ["P", 0.6901, 0.5523, 0.7571], ["O", 0.3111, 0.9326, 0.4671], ["P", 0.0451, 0.5967, 0.481], ["O", 0.7301, 0.2172, 0.5343], ["P", 0.2205, 0.1865, 0.5339], ["O", 0.9023, 0.589, 0.4969], ["O", 0.3899, 0.9775, 0.7513], ["O", 0.6752, 0.6858, 0.7585], ["O", 0.165, 0.3457, 0.6477], ["O", 0.602, 0.626, 0.2825], ["O", 0.4143, 0.5473, 0.7369], ["P", 0.2587, 0.1682, 0.6968], ["O", 0.7388, 0.3007, 0.4342], ["O", 0.9956, 0.5795, 0.8484], ["O", 0.8309, 0.1673, 0.9055], ["O", 0.2372, 0.2002, 0.8981], ["O", 0.8935, 0.4279, 0.7684], ["O", 0.3397, 0.4612, 0.8843], ["O", 0.9875, 0.4511, 0.4537], ["O", 0.1266, 0.5358, 0.6096], ["N", 0.3062, 0.124, 0.2153], ["O", 0.3232, 0.8149, 0.3045], ["N", 0.6281, 0.9383, 0.868], ["P", 0.2609, 0.6587, 0.2782], ["P", 0.2764, 0.8111, 0.4258], ["O", 0.1595, 0.0199, 0.6898], ["O", 0.9178, 0.2454, 0.4034], ["N", 0.13, 0.5538, 0.3092], ["P", 0.3418, 0.4866, 0.5041], ["O", 0.2922, 0.0031, 0.8897], ["P", 0.7986, 0.0483, 0.8717], ["P", 0.6366, 0.6886, 0.5384], ["P", 0.1551, 0.1743, 0.7922], ["O", 0.6628, 0.006, 0.6538], ["P", 0.5596, 0.765, 0.8544], ["O", 0.0792, 0.1193, 0.5147], ["P", 0.5279, 0.6875, 0.7477], ["N", 0.3337, 0.0413, 0.2137], ["O", 0.6115, 0.1584, 0.7037], ["O", 0.1017, 0.7087, 0.4397], ["O", 0.2745, 0.4929, 0.4594], ["P", 0.8567, 0.1695, 0.5402], ["P", 0.3079, 0.1375, 0.8634], ["O", 0.5404, 0.2147, 0.3762], ["O", 0.2554, 0.6705, 0.2248], ["O", 0.955, 0.2853, 0.3126], ["O", 0.0351, 0.4635, 0.6902], ["P", 0.3361, 0.0864, 0.4662], ["O", 0.5991, 0.4315, 0.4307], ["P", 0.6905, 0.9241, 0.4785], ["O", 0.1198, 0.8654, 0.3001], ["O", 0.8133, 0.4555, 0.5749], ["N", 0.1481, 0.628, 0.522], ["P", 0.8858, 0.1162, 0.7676], ["O", 0.5975, 0.8496, 0.2535], ["O", 0.7212, 0.9095, 0.4218], ["P", 0.5794, 0.3212, 0.8229], ["O", 0.7111, 0.5951, 0.537], ["P", 0.8543, 0.6044, 0.5512], ["O", 0.5758, 0.2229, 0.781], ["O", 0.417, 0.2098, 0.7134], ["O", 0.8281, 0.9029, 0.6672], ["O", 0.3336, 0.3413, 0.5167], ["O", 0.9891, 0.305, 0.5358], ["O", 0.9552, 0.723, 0.5796], ["O", 0.5067, 0.5915, 0.5041], ["O", 0.813, 0.0775, 0.4888], ["O", 0.7589, 0.0114, 0.7372], ["P", 0.5905, 0.0987, 0.6487], ["P", 0.2535, 0.9007, 0.3228], ["P", 0.2873, 0.3131, 0.6354], ["O", 0.3023, 0.1046, 0.5218], ["O", 0.4678, 0.3213, 0.3058], ["O", 0.8724, 0.4336, 0.2702], ["P", 0.5546, 0.734, 0.2882], ["O", 0.3465, 0.7607, 0.5861], ["N", 0.4738, 0.2485, 0.864], ["P", 0.6527, 0.9324, 0.3735], ["O", 0.8298, 0.6077, 0.7898], ["N", 0.1397, 0.2791, 0.8258], ["O", 0.2437, 0.8846, 0.3802], ["O", 0.8204, 0.0713, 0.5809], ["O", 0.2218, 0.2441, 0.7406], ["P", 0.4807, 0.1223, 0.7374], ["H", 0.7056, 0.6526, 0.2761], ["H", 0.851, 0.5858, 0.2646], ["H", 0.931, 0.745, 0.2776], ["H", 0.705, 0.2934, 0.2825], ["H", 0.9882, 0.2574, 0.9088], ["H", 0.2133, 0.9172, 0.8771], ["H", 0.5591, 0.9728, 0.8735], ["H", 0.3587, 0.6107, 0.8792]]}, "structure_after_r2scan": {"lattice_angstrom": [[10.97, 0.0, 0.0], [-5.485, 9.5, 0.0], [0.0, 0.0, 27.292]], "sites_fractional": [["W", 0.1424, 0.6645, 0.0657], ["S", 0.8085, 0.3303, 0.0075], ["S", 0.8077, 0.3296, 0.1224], ["W", 0.3052, 0.9958, 0.0649], ["S", 0.9741, 0.6618, 0.008], ["S", 0.9731, 0.6617, 0.1228], ["W", 0.1419, 0.1643, 0.0653], ["S", 0.8068, 0.8297, 0.008], ["S", 0.8073, 0.8293, 0.123], ["W", 0.3054, 0.4965, 0.0655], ["S", 0.9723, 0.1601, 0.0087], ["S", 0.9737, 0.1623, 0.123], ["W", 0.4733, 0.8276, 0.0658], ["S", 0.1404, 0.4971, 0.0081], ["S", 0.1395, 0.4958, 0.123], ["W", 0.4734, 0.3278, 0.0649], ["S", 0.139, 0.9958, 0.0077], ["S", 0.1386, 0.9949, 0.122], ["W", 0.6415, 0.6643, 0.0655], ["S", 0.3071, 0.3307, 0.008], ["S", 0.3079, 0.3301, 0.1226], ["W", 0.8046, 0.9955, 0.0658], ["S", 0.4735, 0.6624, 0.008], ["S", 0.4732, 0.6621, 0.1232], ["W", 0.6427, 0.1642, 0.0646], ["S", 0.3077, 0.8294, 0.0079], ["S", 0.3077, 0.8308, 0.123], ["W", 0.8054, 0.4958, 0.0651], ["S", 0.4735, 0.162, 0.0073], ["S", 0.4752, 0.1624, 0.1215], ["W", 0.9728, 0.827, 0.0651], ["S", 0.6397, 0.4966, 0.0078], ["S", 0.6395, 0.4956, 0.1226], ["W", 0.974, 0.3278, 0.0651], ["S", 0.6395, 0.9948, 0.0079], ["S", 0.6394, 0.9966, 0.123], ["O", 0.4177, 0.4335, 0.6324], ["P", 0.2628, 0.6333, 0.5671], ["O", 0.6661, 0.4764, 0.7055], ["P", 0.0514, 0.3967, 0.6323], ["O", 0.8639, 0.9621, 0.868], ["O", 0.5318, 0.1808, 0.4605], ["O", 0.6378, 0.8112, 0.3428], ["O", 0.5663, 0.8997, 0.4908], ["O", 0.7259, 0.3832, 0.8348], ["P", 0.9509, 0.1761, 0.3517], ["O", 0.8191, 0.1311, 0.8154], ["P", 0.8671, 0.5069, 0.8086], ["O", 0.4472, 0.0312, 0.6264], ["P", 0.6965, 0.3009, 0.5707], ["O", 0.0839, 0.3075, 0.9157], ["P", 0.0253, 0.4227, 0.7449], ["O", 0.0305, 0.1042, 0.3519], ["O", 0.6257, 0.7287, 0.5839], ["N", 0.2203, 0.0842, 0.8115], ["O", 0.2485, 0.2016, 0.5876], ["O", 0.3917, 0.0627, 0.3213], ["O", 0.3131, 0.5229, 0.5511], ["O", 0.7539, 0.8277, 0.5007], ["P", 0.9211, 0.3757, 0.4095], ["P", 0.5188, 0.2191, 0.3187], ["O", 0.9822, 0.0568, 0.7721], ["O", 0.5417, 0.9591, 0.3828], ["O", 0.948, 0.2509, 0.7385], ["O", 0.507, 0.7688, 0.7898], ["O", 0.7048, 0.2368, 0.623], ["O", 0.8699, 0.6821, 0.2612], ["P", 0.1967, 0.318, 0.8795], ["O", 0.5537, 0.4307, 0.7915], ["O", 0.3928, 0.7083, 0.8746], ["O", 0.5571, 0.7907, 0.7012], ["O", 0.1383, 0.4918, 0.7796], ["N", 0.9324, 0.4582, 0.3626], ["O", 0.3039, 0.1413, 0.422], ["P", 0.6266, 0.3034, 0.4234], ["P", 0.9914, 0.4453, 0.3097], ["O", 0.6238, 0.2025, 0.2848], ["O", 0.7837, 0.0762, 0.3462], ["O", 0.4153, 0.6525, 0.2953], ["O", 0.5647, 0.2938, 0.5589], ["P", 0.7051, 0.9157, 0.6849], ["P", 0.6682, 0.5405, 0.7519], ["O", 0.3314, 0.94, 0.4612], ["P", 0.064, 0.6006, 0.4831], ["O", 0.7507, 0.2291, 0.5349], ["P", 0.2436, 0.1963, 0.5291], ["O", 0.9151, 0.5773, 0.4985], ["O", 0.3796, 0.9601, 0.7484], ["O", 0.6494, 0.6717, 0.7559], ["O", 0.1436, 0.3166, 0.6417], ["O", 0.6276, 0.6443, 0.2796], ["O", 0.3885, 0.5446, 0.7335], ["P", 0.244, 0.1532, 0.6955], ["O", 0.7712, 0.3008, 0.4337], ["O", 0.9796, 0.581, 0.8432], ["O", 0.8184, 0.1545, 0.9063], ["O", 0.2288, 0.1916, 0.8982], ["O", 0.8867, 0.4297, 0.7623], ["O", 0.3294, 0.453, 0.8856], ["O", 0.021, 0.4617, 0.4526], ["O", 0.1683, 0.5475, 0.6136], ["N", 0.2814, 0.1444, 0.2222], ["O", 0.3418, 0.8248, 0.302], ["N", 0.6147, 0.9305, 0.8663], ["P", 0.2863, 0.6711, 0.2771], ["P", 0.2836, 0.8091, 0.423], ["O", 0.1416, 0.0055, 0.6891], ["O", 0.9594, 0.2563, 0.4027], ["N", 0.1521, 0.5601, 0.3058], ["P", 0.3655, 0.4959, 0.5008], ["O", 0.2861, 0.9979, 0.8901], ["P", 0.786, 0.0383, 0.8711], ["P", 0.6565, 0.6969, 0.5359], ["P", 0.1453, 0.165, 0.7918], ["O", 0.6613, 0.0029, 0.6514], ["P", 0.5434, 0.7573, 0.8519], ["O", 0.1034, 0.1345, 0.509], ["P", 0.5068, 0.6809, 0.7456], ["N", 0.3273, 0.0761, 0.2199], ["O", 0.6006, 0.1467, 0.702], ["O", 0.1142, 0.7186, 0.444], ["O", 0.2978, 0.5028, 0.4563], ["P", 0.875, 0.1809, 0.5405], ["P", 0.2993, 0.1301, 0.8629], ["O", 0.5879, 0.2336, 0.3719], ["O", 0.2756, 0.6751, 0.2234], ["O", 0.9854, 0.2905, 0.3115], ["O", 0.0516, 0.4633, 0.6905], ["P", 0.3628, 0.0956, 0.4606], ["O", 0.6383, 0.4391, 0.4313], ["P", 0.7091, 0.9358, 0.4785], ["O", 0.1434, 0.8811, 0.2934], ["O", 0.8212, 0.4607, 0.5786], ["N", 0.1629, 0.6282, 0.525], ["P", 0.8762, 0.1108, 0.7675], ["O", 0.6205, 0.8688, 0.2528], ["O", 0.7382, 0.9255, 0.421], ["P", 0.5661, 0.3108, 0.8191], ["O", 0.7329, 0.6056, 0.5341], ["P", 0.8699, 0.607, 0.5516], ["O", 0.5601, 0.2065, 0.7791], ["O", 0.402, 0.1915, 0.7114], ["O", 0.8138, 0.8882, 0.6689], ["O", 0.3596, 0.3511, 0.5129], ["O", 0.0088, 0.3157, 0.5352], ["O", 0.9749, 0.7268, 0.5784], ["O", 0.5301, 0.602, 0.5], ["O", 0.832, 0.0887, 0.4894], ["O", 0.7491, 0.0062, 0.7368], ["P", 0.5872, 0.0943, 0.6465], ["P", 0.2679, 0.9073, 0.3209], ["P", 0.2821, 0.305, 0.6334], ["O", 0.3228, 0.1121, 0.5154], ["O", 0.4808, 0.3244, 0.307], ["O", 0.8936, 0.4334, 0.2697], ["P", 0.5813, 0.7527, 0.287], ["O", 0.3767, 0.7686, 0.5832], ["N", 0.4646, 0.2431, 0.8619], ["P", 0.6628, 0.9416, 0.3736], ["O", 0.8098, 0.5988, 0.7835], ["N", 0.1318, 0.2698, 0.826], ["O", 0.2351, 0.8692, 0.3766], ["O", 0.8424, 0.0851, 0.582], ["O", 0.2113, 0.2322, 0.7397], ["P", 0.4673, 0.1061, 0.7352], ["H", 0.7309, 0.6695, 0.2744], ["H", 0.8734, 0.5953, 0.2645], ["H", 0.958, 0.7561, 0.2753], ["H", 0.714, 0.2899, 0.2779], ["H", 0.9782, 0.2446, 0.9094], ["H", 0.2099, 0.9096, 0.8777], ["H", 0.5477, 0.9678, 0.8721], ["H", 0.3464, 0.6034, 0.8793]]}, "definitions": "The barrier for holes is the channel's valence edge less the insulator's, and that for electrons is the insulator's conduction edge less the channel's. By our own rule, the glass's valence edge passes over one filled level for every 20 anions, which in oxides usually puts it 0.2 to 0.7 eV under the highest, and with nitrogen can put it further. Its conduction edge passes over up to as many empty levels that are spread over fewer than ten atoms.", "notes_on_the_results": {"why_null": "Most of this design's stacks have no gap, so charge can cross their interfaces and pin the line-up. The mean barriers are left null, as are those of each stack with no gap."}, "run_times": ["r²SCAN and HSE06 on the channel in our DFT code, 2 runs (3 to 12 atoms): 22 to 28 s each on 16 vCPUs (AMD EPYC, Intel Xeon).", "melt, quench and vibrations of the glass with PET-MAD, 6 runs (115 atoms): 1,892 to 2,780 s each on 4 vCPUs (AMD EPYC).", "r²SCAN relaxation of the glass in our DFT code, 4 runs (115 atoms): 360 to 850 s each on 16 vCPUs (AMD EPYC, Intel Xeon).", "levels of the glass in our DFT code, once with HSE06 and twice with dielectric-dependent PBE0, 4 runs (115 atoms): 270 to 405 s each on 16 vCPUs (AMD EPYC).", "r²SCAN relaxation of the glass in our DFT code, with no result, 2 runs: 661 to 1,967 s each on 16 vCPUs (AMD EPYC).", "melt and quench of the film with PET-MAD, 16 runs (137 atoms): 954 to 2,561 s each on 4 vCPUs (AMD EPYC, Intel Xeon).", "relaxation of the sheet on the film with PET-MAD and D3, 16 runs (173 atoms): 258 to 877 s each on 4 vCPUs (AMD EPYC, Intel Xeon).", "r²SCAN+rVV10 relaxation of the stack in our DFT code, 16 runs (173 atoms): 67 to 237 s each on 16 vCPUs (AMD EPYC, Intel Xeon)."]}